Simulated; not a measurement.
{"formula": "Tl2PbCu(NO2)6", "space_group": "Fmmm", "property": "magnetic ordering temperature, exchange couplings and magnons", "method": {"name": "r²SCAN+U (U = 3 eV on Cu) fit to collinear orders' energies, with a classical Monte Carlo", "program": "The DFT code and UppASD 6.0.2", "known_error": "Our tests had too few crystals with such spins to give its error."}, "notes": ["The couplings are from the energies of collinear orders, with the relaxed crystal held. 15 runs were made, in cells of up to 88 atoms. The k-meshes have 16 to 32 points.", "The Curie–Weiss temperature is much rougher than an ordering temperature, and can have the wrong sign where couplings compete.", "With the same couplings, quantum spins S would have mean-field and Curie–Weiss temperatures (S + 1)/S times as large as these classical ones.", "With a U the couplings and magnons may still be too strong. Classical spins order too low, which can hide that in the temperature.", "The values leave out spin–orbit coupling.", "The remaining notes are on the crystal's structure and ground state.", "In our tests on ten oxides and oxychlorides of divalent Cu, the gap in r²SCAN with a U missed measured ones by 0.4 eV on average, and was from 1.0 too narrow to 0.4 too wide.", "r²SCAN+U can choose the wrong magnetic order, or give one to a crystal that really has none.", "Where Cu is beyond divalent, the gap and the moments can be false: r²SCAN with a U gave both to LaCuO₃, whose films are paramagnetic metals (Wang et al., arXiv:2504.07369, 2025).", "With a U, an order of the d orbitals can distort a crystal far more than it really does."], "caution": "Some of these results are doubtful; see the notes after them.", "values": {"neel_temperature_K": null}, "structure": {"cell": {"a": 10.523, "b": 10.56, "c": 11.066}, "sites": [["Tl", "8f", 0.25, 0.25, 0.25], ["Pb", "4a", 0, 0, 0], ["Cu", "4b", 0, 0, 0.5], ["N", "8g", 0.3056, 0, 0], ["N", "8h", 0, 0.3052, 0], ["N", "8i", 0, 0, 0.2897], ["O", "16m", 0, 0.1007, 0.2302], ["O", "16n", 0.2452, 0, 0.0963], ["O", "16o", 0.1013, 0.245, 0]], "relaxed_in": "r²SCAN+U (U = 3 eV on Cu)", "starting_structure": "a measured one from the Crystallography Open Database"}, "ground_state": {"method": "r²SCAN+U", "program": "dft", "energy_above_hull_meV_per_atom": 128, "magnetic_order": "antiferromagnetic"}, "notes_on_the_results": {"notes": ["The fit is too poor for any of the figures below to be given as a value. Such a misfit comes from couplings of more than two spins, from orbitals that are filled differently in different orders, or from longer couplings than could be fitted.", "They are fitted to E = −Σ J e·e over pairs of unit vectors, so a positive J favours parallel spins. There are 6 couplings, out to 7.6 Å, which take in those of longer bonds. Of the couplings, 5 are too small to tell from none, and taken as none. The fit misses the energies by 1.8 meV per spin, where those energies span 4.9 meV per spin. The spins are Cu 1.0 μB, by the orders' net moments.", "The chief couplings in meV, each with the first atom's number of such neighbours: Cu–Cu −0.78 (2 at 7.65 Å).", "All of one atom's couplings add up to: Cu −1.55 meV.", "Cooled in UppASD, the model ends in a spiral or canted state, 1.6 meV per spin below this order. In that state the Cu–Cu pairs at 7.65 Å that are parallel in this order have a mean cosine of −1.00. The gain is under twice what the fit misses its own energies by, so it doesn't show which state is really lower.", "In a classical Monte Carlo (UppASD) it is disordered even at a twenty-fifth of the 6.0 K of mean field, so no ordering temperature or magnons are given. Its couplings of over a twentieth of the strongest join the spins only into chains. The Curie–Weiss temperature is −6.0 K for these classical spins.", "The remaining notes are on the crystal's structure and ground state.", "The crystal's relaxation began in space group Fm-3 with 22 atoms in the primitive cell, and didn't keep that symmetry.", "The ground state's band edges weren't searched for again with spin–orbit coupling, so its gap with that may be too wide."]}, "run_times": {"this_property": ["r²SCAN+U single point, 15 runs (spin-polarised): from 24 s (44 atoms, 32 k-points) to 86 s (88 atoms, 16 k-points) on 16 vCPUs (AMD EPYC), summing to 14 min.", "UppASD, classical Heisenberg Monte Carlo temperature scan with the model's ground state (2 spins and 2 couplings per cell, supercells of some thousands of spins): 25 s on 16 vCPUs (AMD EPYC).", "Together these used 4.0 vCPU-hours."]}}